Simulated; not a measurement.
{"series": "A metal's adatom takes a ligand from the terrace and desorbs (the metal and its face: Ru on RuAl(110); the element that it takes: F; its other ligands, which are O atoms: 0; the atoms of that element on the cell's terrace: 4)", "what_changes": "the atoms of that element that it already has", "about": "These values are gathered from the members' own records, and the series may have further members that aren't given here. A pair of members is compared in the methods that have both. The methods disagree on it if two put it in opposite orders, each by more than any stated margin, and it's otherwise too close to tell if one is within that margin. Signs are counted likewise. A percentage is null where the mean size is within the margin. Agreement between methods doesn't show that they're right.", "quantities": [{"quantity": "the barrier to the ligand's uptake, from the lowest earlier minimum, in eV"}, {"quantity": "the reaction energy of the ligand's uptake, to the lowest adsorbed product found, in eV"}, {"quantity": "the desorption energy of the lowest adsorbed product found, in eV"}, {"quantity": "the reaction energy, to the product in the gas, in eV", "methods_and_checks": ["Plane-wave PAW DFT on slabs in the DFT code, with no zero-point terms. A learned potential proposed the structures, r²SCAN+rVV10 converged them, and any other method is a single point on those. This sort of step hasn't been checked against measurements. In a related check of 14 measured bonds of H, O, Cl and I atoms to metals, r²SCAN+rVV10 overbound by a mean 12% (28% in the four with a halogen), where RPBE erred by 5%. RPBE has no dispersion term, so can put a state that dispersion binds, as it does a large adsorbed molecule, far too high. The methods' agreement is therefore also counted without it."], "agreement": {"margin": 0.03, "all methods but RPBE": {"on_each_pair's_order": {"agree": 6, "disagree": 0}}, "all methods": {"on_each_pair's_order": {"agree": 6, "disagree": 0}}, "rev-vdW-DF2 against r²SCAN+rVV10": {"on_each_pair's_order": {"agree": 6, "disagree": 0}, "mean_difference": -0.01, "mean_absolute_difference_as_percent_of_the_mean_size": 4.0}, "RPBE against r²SCAN+rVV10": {"on_each_pair's_order": {"agree": 6, "disagree": 0}, "mean_difference": -1.61, "mean_absolute_difference_as_percent_of_the_mean_size": 28.3}}}]}